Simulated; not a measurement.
{"formula": "Ca2RhO3", "space_group": "Immm", "property": "magnetic ground state among collinear orders", "method": {"name": "r²SCAN", "program": "dft", "known_error": "On oxides and halides that come out as metals without a U in our tests, it told rightly whether a magnet has a net moment or is an antiferromagnet in 25 of 44, and gave moments to 32 of 38 that have no magnetic order. Its competing phases and elements may have used any of our builds. Put on one zero, their energies agreed within 0.13 meV per atom in nine of ten, but about one magnetic run in fifty ended in another state."}, "notes": ["The moments are spins alone, and a site's is that within a sphere whose radius is about 0.4 of its atom's shortest bond. That holds only a third to three quarters of a 4d or 5d ion's spin.", "A label such as O1 counts that element's sites, in the structure's order.", "Without a U, r²SCAN can turn an insulating oxide or halide with moments into a metal.", "r²SCAN can give a metal moments that are too large, or that the real one lacks, and can choose the wrong order."], "caution": "Some of these results are doubtful; see the notes after them.", "values": {"magnetic_order": "ferromagnetic", "kind_of_order_is_decided_in_this_method": false, "net_moment_μB_per_formula_unit": 1.0, "magnetisation_T": 0.15, "site_moments_μB": {"Rh": 0.61, "O1": 0.21}, "spin_polarisation_at_fermi_level_percent": -73, "whole_band_gap_of_the_insulating_spin_eV": 1.07, "list_of_orders": [{"order": "spins opposed in none of the Rh–Rh pairs at 3.26 Å and all at 6.73 Å", "energy_meV_per_magnetic_atom": -0.2}, {"order": "spins opposed in none of the Rh–Rh pairs at 3.26 Å and half at 6.73 Å", "energy_meV_per_magnetic_atom": -0.1}, {"order": "parallel spins", "energy_meV_per_magnetic_atom": 0}, {"order": "spins opposed in all of the Rh–Rh pairs at 3.26 Å and half at 6.73 Å (0.5 μB on Rh)", "energy_meV_per_magnetic_atom": 16.6}]}, "structure": {"cell": {"a": 3.267, "b": 3.808, "c": 12.477}, "sites": [["Ca", "4i", 0, 0, 0.3481], ["Rh", "2a", 0, 0, 0], ["O", "2d", 0.5, 0, 0.5], ["O", "4i", 0, 0, 0.1658]], "relaxed_in": "r²SCAN", "starting_structure": "a calculated one from the Alexandria database"}, "ground_state": {"method": "r²SCAN", "program": "dft", "energy_above_hull_meV_per_atom": 89}, "notes_on_the_results": {"notes": ["By their coarse meshes of k-points, the list's energies can be several meV off.", "The polarisation is averaged over about 0.1 eV, and is negative since it favours the minority spin.", "The magnetic order is undecided, since the lowest states are too close to rank with confidence. One of them has opposed spins and no net moment, and the values are for another. The pairs that O bridges at over 140° are Rh–O–Rh at 3.81 Å (180°).", "This is the lowest state found from ten collinear starts. The list's distances and energies, per Rh, are from rougher runs with fewer k-points, on the structure relaxed from parallel spins. With the two compared states relaxed and with the full k-points, the best other state lies 0.1 meV per Rh higher. The list leaves out further states, from +20 up.", "It is a half-metal, with its gap in the majority spin. The polarisation's average reaches an edge of that gap, so the polarisation isn't a half-metal's 100% in the other spin, and the crystal may only be near one.", "The ground state leaves out spin–orbit coupling, which is strong on Rh, and can change or remove the moments, and with them the order and any gap."]}}